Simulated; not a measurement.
{"formula": "Mn2V3O8", "space_group": "C2/m", "property": "lattice thermal conductivity", "of": {"temperature_K": 300}, "method": {"name": "the phonons' Boltzmann equation with three-phonon, four-phonon and isotope scattering but none by spins, and wave-like tunnelling between branches, on forces from r²SCAN+U", "program": "The DFT code, phono3py 4.13 and FourPhonon 1.3, with our own scripts for the force constants", "known_error": "In our test of r²SCAN near 300 K on 44 crystals that are bonded in three dimensions, it lay typically 13% above single crystals' measured values and 50% above polycrystals', and one in ten was off by a factor of 2. None of those was a metal or a magnet, or held hydrogen."}, "notes": ["The crystal is taken as perfectly ordered, and any mixing of its elements on one kind of site, as in a solid solution, would usually lower the conductivity, and greatly if their masses differ widely.", "The conductivity is a mean over directions, for the perfect lattice as it is at 0 K, whether or not that survives to this temperature.", "The force constants were fitted to the forces in 54 randomly displaced supercells, with Born charges found by perturbation theory with PBEsol+U, on the crystal as relaxed in that, with a U of 3.9 eV on Mn and 2.4 eV on V.", "The strongest bonds set the cubic forces' share, which says little of a loosely held atom.", "The carriers' medians are weighted by the heat that each mode carries, and that of the free path needn't be the product of the other two. These medians follow whichever modes still carry the heat, so more scattering can raise them.", "Branches are counted from the lowest at each wavevector.", "The phonons' mesh has 630 wavevectors, and a listed mode's share of the heat is that of all its equivalent wavevectors together. The modes nearest Γ also stand for the longer waves that the mesh misses, so their shares, and those of the lowest frequencies, depend on the mesh.", "Tunnelling between branches is in the conductivity, and is left out of the shares of the heat and of the medians.", "An element's sites are numbered in the order in which the structure lists them.", "The heat capacity and the diffusivity too are the vibrations' alone.", "Wavevectors q are in the reciprocal axes of the conventional cell.", "The remaining notes are on the crystal's structure and ground state.", "In our tests on oxides, the gap in r²SCAN with a U missed measured ones by 0.5 eV on average, and was about as often too wide as too narrow.", "r²SCAN+U can choose the wrong magnetic order, or give one to a crystal that really has none."], "structure": {"cell": {"a": 10.594, "b": 5.975, "c": 4.832, "beta": 111.08}, "sites": [["Mn", "4i", 0.2763, 0, 0.8408], ["V", "2a", 0, 0, 0], ["V", "4h", 0, 0.2732, 0.5], ["O", "4i", 0.1025, 0, 0.3977], ["O", "4i", 0.3945, 0, 0.5764], ["O", "8j", 0.1128, 0.2244, 0.8907]], "relaxed_in": "r²SCAN+U (U = 1.7 eV on Mn and 1 eV on V)", "starting_structure": "a calculated one from the Alexandria database"}, "values": {"conductivity_W_per_m_K": 5.6, "conductivity_by_axis_W_per_m_K": {"a": 5.2, "b": 5.0, "c": 6.8}, "principal_conductivities_W_per_m_K": [4.8, 5.0, 6.9], "isotopically_pure_conductivity_W_per_m_K": 5.6, "conductivity_in_100_nm_grains_W_per_m_K": 4.0, "conductivity_by_axis_within_one_100_nm_grain_W_per_m_K": {"a": 3.4, "b": 3.8, "c": 4.8}, "frequency_below_which_heat_is_carried_in_100_nm_grains_cm-1": {"50%": 84, "90%": 260}, "percent_of_heat_by_the_lowest_three_branches_in_100_nm_grains": 75, "lattice_thermal_diffusivity_mm2_per_s": 1.9, "isochoric_heat_capacity_MJ_per_m3_K": 2.87, "heat_carriers": {"median_free_path_nm": 29, "median_speed_km_per_s": 3.9, "median_lifetime_ps": 6.4, "percent_of_heat_capacity_that_carries_half_the_heat": 0.53}, "frequency_below_which_heat_is_carried_cm-1": {"50%": 67, "90%": 206}, "percent_of_heat_by_frequency_cm-1": {"0 to 50": 27, "50 to 100": 46, "100 to 150": 12, "150 to 200": 4, "200 to 250": 3, "250 to 300": 3, "over 300": 5}, "percent_of_heat_by_branch": {"1": 20, "2": 35, "3": 28, "4": 1, "5": 1, "6": 1, "7 to 39": 14}, "modes_that_carry_the_most_heat": [{"branch": 3, "at": "q = (1/5, 0, 0)", "equivalent_wavevectors": 2, "frequency_cm-1": 49, "speed_km_per_s": 7.2, "lifetime_ps": 34, "percent_of_heat": 4.9}, {"branch": 3, "at": "q = (0, 0, 1/9)", "equivalent_wavevectors": 2, "frequency_cm-1": 61, "speed_km_per_s": 7.7, "lifetime_ps": 18, "percent_of_heat": 3.7}, {"branch": 2, "at": "q = (1/5, 0, −1/9)", "equivalent_wavevectors": 2, "frequency_cm-1": 32, "speed_km_per_s": 3.9, "lifetime_ps": 71, "percent_of_heat": 3.6}, {"branch": 2, "at": "q = (1/5, 1/7, 0)", "equivalent_wavevectors": 4, "frequency_cm-1": 41, "speed_km_per_s": 4.0, "lifetime_ps": 38, "percent_of_heat": 3.5}, {"branch": 3, "at": "q = (0, 1/7, 0)", "equivalent_wavevectors": 2, "frequency_cm-1": 54, "speed_km_per_s": 6.5, "lifetime_ps": 18, "percent_of_heat": 2.8}, {"branch": 3, "at": "q = (1/5, 0, −1/9)", "equivalent_wavevectors": 2, "frequency_cm-1": 66, "speed_km_per_s": 7.6, "lifetime_ps": 14, "percent_of_heat": 2.7}, {"branch": 3, "at": "q = (1/5, 1/7, −1/9)", "equivalent_wavevectors": 4, "frequency_cm-1": 84, "speed_km_per_s": 6.9, "lifetime_ps": 9.5, "percent_of_heat": 2.6}, {"branch": 1, "at": "q = (1/5, 0, −1/9)", "equivalent_wavevectors": 2, "frequency_cm-1": 31, "speed_km_per_s": 4.9, "lifetime_ps": 23, "percent_of_heat": 1.9}], "heat_capacity_weighted_anharmonic_linewidth_percent_of_frequency": 3.3, "cubic_forces_at_classical_thermal_displacements_percent_of_harmonic": 16, "four_phonon_percent_of_heat_carrying_phonons_scattering": 7, "tunnelling_percent_of_conductivity": 11}, "ground_state": {"method": "r²SCAN+U", "program": "dft", "energy_above_hull_meV_per_atom": 27, "magnetic_order": "antiferromagnetic"}, "notes_on_the_results": {"notes": ["The direction of the lowest principal value lies 4° from the normal to b and c.", "The forces are those of the antiferromagnetic state that was calculated, at 0 K. Its spins or orbitals then have less symmetry than the crystal, so the fit averages the force constants over their domains, and misses the harmonic forces by 1.0%. Heat that the spins carry is left out, and so is their scattering of phonons. That scattering would lower the lattice's part, above all where the spins are disordered. In our test at 300 K, MnF₂, MnO and MnTe, and NiO and Fe₂O₃ with a U, came out at 0.7 to 1.4 times their measured conductivities, but Cr₂O₃ at 3.4 times.", "The conductivity would be 6% higher without four-phonon scattering, and unchanged in the relaxation-time approximation.", "Our own correction for the longest sound waves, which phono3py's mesh samples poorly, gives 15% of the conductivity.", "The grains' walls are taken to scatter every phonon. The conductivity in grains includes 0.59 W/(m K) of tunnelling, which was calculated again with the walls' scattering added to the modes' widths. The values by axis within one grain include tunnelling.", "Tunnelling isn't calculated again for the mean values without four-phonon scattering and with one isotope of each element, but is held at 0.59 W/(m K).", "By the fitted force constants, the lowest optical mode at Γ is 137 cm⁻¹, with 65% of its kinetic energy on Mn and 31% on V (31% on V2); and the lowest mode of the waves that double the cell, at the zone-boundary point q = (1, 0, 0), is 53 cm⁻¹, moving the atoms mostly along c, with 47% of its kinetic energy on V (35% on V2 and 12% on V1), 39% on O (18% on O3 and 10% on O1) and 14% on Mn. A mode can be low because its atoms are heavy, so these shares needn't show which atom is held most loosely.", "A separate calculation of its harmonic spectrum, by frozen waves, found no imaginary mode at its own wavevectors."]}, "run_times": {"this_property": ["Drawing of randomly displaced supercells: 3 s on 4 vCPUs (AMD EPYC).", "r²SCAN+U single point, 58 runs (spin-polarised): from 42 s (78 atoms, 2×2×2 k-mesh) to 4.2 min (130 atoms, 2×2×2 k-mesh) on 16 vCPUs (AMD EPYC), summing to 2.0 h.", "PBEsol+U single point, 2 runs (26 atoms, 32 k-points, spin-polarised): 20 s each on 4 vCPUs (AMD EPYC).", "PBEsol+U single point, 2 runs (26 atoms, spin-polarised): 23 s (140 k-points) and 31 s (192 k-points) on 16 vCPUs (AMD EPYC).", "PBEsol+U search for the lowest filling of the orbitals (26 atoms, 12 k-points, spin-polarised, light settings): 94 s on 4 vCPUs (AMD EPYC).", "PBEsol+U relaxation (26 atoms, 72 k-points, spin-polarised, 6 steps): 32 s on 16 vCPUs (AMD EPYC).", "PBEsol+U single point with band energies, 3 runs (26 atoms, 140 k-points, spin-polarised): from 24 s (bands at 15 k-points) to 63 s (bands at 261 k-points) on 16 vCPUs (AMD EPYC), summing to 2.2 min.", "PBEsol+U DFPT permittivity and Born charges with their ground state (26 atoms, 100 k-points, further k-points of its own for the field's response, spin-polarised): 2.6 min on 16 vCPUs (AMD EPYC).", "phono3py and FourPhonon, phonon Boltzmann transport with three-phonon scattering and randomly sampled four-phonon processes, after a fit of force constants to given forces (13 atoms, 630 three-phonon q-points): 5.9 min on 16 vCPUs (AMD EPYC).", "Together these used 35 vCPU-hours."]}}